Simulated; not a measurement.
{"formula": "Ba3(VO)2(PO4)4", "space_group": "P-1", "property": "spin–orbit splittings at the band edges", "method": {"name": "r²SCAN with spin–orbit coupling", "program": "dft", "known_error": "In our tests on 11 semiconductors with no atom heavier than tellurium, r²SCAN's split-off energies were typically 5% under the measured ones (in Carrier and Wei, arXiv:cond-mat/0403409), while its gaps are usually too narrow, and its spin splittings have had only one test against measurement (Sakano et al., arXiv:1205.3005)."}, "notes": ["The bands, and so the gap, were made self-consistent with spin–orbit coupling, with no atom moved.", "The crystal has an inversion, which with time reversal keeps every level twofold, so no band's spins are split.", "Coordinates of k are in the reciprocal axes of the conventional cell.", "The remaining notes are on the crystal's structure and ground state.", "The gap in r²SCAN is typically 20 to 30% too narrow, by our tests."], "values": {"r²SCAN_gap_without_the_coupling_eV": 1.99, "r²SCAN_gap_with_the_coupling_eV": 1.99, "valence_top_at": "zone-boundary point k = (0, 0.5, 0)", "conduction_bottom_at": "zone-boundary point k = (0, 0, 0.5)", "valence_spin_splitting_meV": 0, "valence_spin_splitting_coefficient_α_eV_Å": 0, "conduction_spin_splitting_meV": 0, "conduction_spin_splitting_coefficient_α_eV_Å": 0}, "structure": {"cell": {"a": 4.747, "b": 8.826, "c": 9.494, "alpha": 89.07, "beta": 77.82, "gamma": 79.05}, "sites": [["Ba", "1a", 0, 0, 0], ["Ba", "2i", 0.421, 0.7863, 0.412], ["V", "2i", 0.2522, 0.5998, 0.7682], ["P", "2i", 0.1906, 0.6288, 0.1348], ["P", "2i", 0.2879, 0.1492, 0.2873], ["O", "2i", -0.0031, 0.7548, 0.2378], ["O", "2i", 0.0055, 0.2041, 0.2263], ["O", "2i", 0.0543, 0.4826, 0.1317], ["O", "2i", 0.2042, 0.1006, 0.4431], ["O", "2i", 0.2399, 0.5433, 0.6098], ["O", "2i", 0.2689, 0.6865, 0.9831], ["O", "2i", 0.4417, 0.2886, 0.2932], ["O", "2i", 0.4748, 0.575, 0.1959], ["O", "2i", 0.4717, 0.0162, 0.1895]], "relaxed_in": "r²SCAN", "starting_structure": "a guess, made by putting other elements into another crystal's structure, and relaxing or resizing it with learned potentials"}, "ground_state": {"method": "r²SCAN", "program": "dft", "energy_above_hull_meV_per_atom": 0, "magnetic_order": "none"}, "notes_on_the_results": {"notes": ["Without the coupling, neither edge is a threefold level that lies clear of the other bands, so no split-off energy is given."]}, "run_times": {"this_property": ["r²SCAN+SOC single point with band energies (27 atoms, 36 k-points, with a search for the band edges over many further k-points): 37 s on 16 vCPUs (AMD EPYC)."]}}